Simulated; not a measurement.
{"material": "amorphous Al₀.₆Mg₀.₄O₀.₉₅N₀.₂₄ on GaN", "family": "amorphous insulators on GaN and silicon carbide", "design": {"channel": "GaN", "host": "Al", "guest": "Mg", "share": 0.4, "nitrogen": 0.2}, "what": "band alignment of amorphous Al₀.₆Mg₀.₄O₀.₉₅N₀.₂₄ on GaN(0001)", "method": "The line-up is the mean of 10 stacks in r²SCAN, and the insulator's edges are the median of 6 vibrating cells in dielectric-dependent PBE0. All were quenched with the learned potential PET-MAD. The channel's edges are HSE06's, with spin–orbit coupling. The code is our DFT code, but for the channel's lattice and spin–orbit shift and the permittivity, which are VASP's. The interfaces are abrupt, with no interlayer. A stack has a gap if r²SCAN gives it over 0.3 eV at its one k-point. The others are averaged in, and the barriers are unsound if they are the majority. The optical permittivity is from r²SCAN in VASP.", "check_against_measurements": {"summary": "Barriers for holes were compared with 18 photoemission values from three groups, mostly of simple oxides on GaN. A change of insulator within one group's values was 0.63 eV off, against 1.03 eV for predicting no change, but among the metal oxides alone it was hardly better than predicting no change. Barriers for electrons failed the same check (1.6 eV off, no better than no change), and oxynitrides, the interface's own dipole and the other properties are unchecked.", "properties": {"barrier for holes": {"bar": "missed, with an error in a change of 0.63 eV, where 0.5 was allowed and predicting no change gives 1.03", "least_change_taken_as_resolved": "0.65 eV"}}, "failed": {"barrier for electrons": "an error in a change of 1.63 eV, against a bar of 0.50 and 1.60 for predicting no change"}}, "known_limit": "Against 12 measured cases on GaN and SiC, ten of this method's conduction edges were within about 0.8 eV, as often high as low. MgO's was about 3 eV too low, and that of an oxide of Al and Ti 1.5 eV too high. So a change in the barrier for electrons between insulators was no better than predicting none.", "caveats": ["By our own rule, a cell is partly crystallised if its cations' strongest Bragg peak is over half a perfect crystal's. Glassy ones have 0.15 to 0.4 of it, and some lie between.", "The hybrid's gaps of these glasses can miss those of real films by about 2 eV either way. Silica's is 9.9 eV against a measured 8.9 (Afanas'ev and Stesmans, 2000), and MgO's barriers on GaN are 2.3 eV for holes and 0.1 for electrons, against a measured 1.2 and 2.8 (Supardan and colleagues, 2019)."], "against_photoemission": "This very pair wasn't compared. In the check's Al₂O₃ on GaN, the insulator's conduction edge over the channel's valence edge is 0.13 eV above the median of 3 series of measurements (whose values span 0.8 eV), and the barrier for holes is within 0.1 eV of the median of 2 series of measurements (whose values span 0.8 eV). In the check's Al₀.₆₄Ti₀.₃₆O₁.₆₈ on GaN, the insulator's conduction edge over the channel's valence edge is 1.55 eV above one group's measured value, and the barrier for holes is 0.66 eV above one group's measured value. Nitrogen moves the valence edge, and this design may miss by another amount.", "percent_of_stacks_with_a_gap": 90.0, "channel_gap_ev": 3.154, "values": {"electron_barrier_ev": 1.636, "hole_barrier_ev": 0.493, "insulator_gap_ev": 5.284, "density_g_cm3": 2.835, "optical_permittivity": 2.999}, "standard_errors_of_sampling": {"electron_barrier_ev": 0.157, "hole_barrier_ev": 0.218, "insulator_gap_ev": 0.139, "density_g_cm3": 0.021, "optical_permittivity": 0.012}, "partly_crystallised_but_counted_with_the_rest": {"stacks": "0 of 10", "cells_of_the_glass": "0 of 6"}, "definitions": "The barrier for holes is the channel's valence edge less the insulator's, and that for electrons is the insulator's conduction edge less the channel's. By our own rule, the glass's valence edge passes over one filled level for every 20 anions, which in oxides usually puts it 0.2 to 0.7 eV under the highest, and with nitrogen can put it further. Its conduction edge passes over up to as many empty levels that are spread over fewer than ten atoms.", "run_times": ["r²SCAN and HSE06 on the channel's crystal in our DFT code (4 atoms): 11 s on 16 vCPUs (Intel Xeon).", "melt, quench and vibrations of the glass with PET-MAD, 6 runs (131 atoms): 2,327 to 3,266 s each on 4 vCPUs (AMD EPYC).", "r²SCAN relaxation of the glass in our DFT code, 6 runs (131 atoms): 96 to 586 s each on 16 vCPUs (AMD EPYC, Intel Xeon).", "levels of the glass in our DFT code, once with HSE06 and twice with dielectric-dependent PBE0, 6 runs (131 atoms): 287 to 531 s each on 16 vCPUs (AMD EPYC, Intel Xeon).", "melt and quench of the insulator on the channel with PET-MAD, 10 runs (318 atoms): 1,454 to 3,241 s each on 16 vCPUs (AMD EPYC, Intel Xeon).", "r²SCAN relaxation of the stack in our DFT code, 10 runs (408 atoms): 329 to 1,126 s each on 16 vCPUs (AMD EPYC, Intel Xeon)."]}